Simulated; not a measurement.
{"formula": "LaGaO3", "space_group": "Pm-3m", "property": "orbital make-up of the electronic states", "method": {"name": "r²SCAN, with Löwdin's projections of the states", "program": "our DFT code", "known_error": "In our tests on 61 crystals, our DFT code and VASP agreed within 0.05 eV on a centre and 1 point on a share nine times in ten, but another choice of orbitals often changes a share by 10 to 60% of itself, and typically moves a centre by 0.1 eV, or by 0.3 for an early metal's d and 0.7 for a metal's p."}, "notes": ["Our DFT code projects the states on free atoms' orbitals, made orthogonal by Löwdin's method, and our own script averages over energy, so counts and shares are approximate.", "A shell's centre is the mean energy of the middle 80% of its filled states, over all its element's atoms, and its marks are the means around their 10% and 90% points. Its count includes its share of the bonds, so a formally empty shell has one too.", "What a shell has below the lowest energy that is counted, as in the 2s bands of N, O and F, is left out, so its count can be short.", "Energies are from the valence-band top, and states are counted down to −12 eV, or −17 for Ga 4s. A shell may have gaps between its marks, so its centre is a mean and needn't be a level. Weight in a distant band can pull a mark far out, and the centre too.", "The shares of the highest filled and the lowest empty state are means over any states that are degenerate with them. Those within 0.3 eV can differ, since a flatter band nearby can outweigh that state.", "The rest of the states lies in shells that aren't named, such as most elements' outer s, or in no orbital, as between the atoms. Most metals' empty p shells aren't projected on, so their neighbours' counts and shares take in part of that weight.", "The d shell of La is wide enough to take in part of the neighbours' states, so its weight in the filled states can be too high.", "The f shell of La is empty in the free atom, so its count is mixed in from other states, and its weight in the filled states depends much on the projection.", "r²SCAN puts the empty f levels of La too low, so their share of the lowest empty states can be too high.", "The remaining notes are on the crystal's structure and ground state.", "The gap in r²SCAN is typically 20 to 30% too narrow, by our tests."], "structure": {"cell": {"a": 3.878}, "sites": [["La", "1a", 0, 0, 0], ["Ga", "1b", 0.5, 0.5, 0.5], ["O", "3c", 0, 0.5, 0.5]], "relaxed_in": "r²SCAN", "starting_structure": "a calculated one from the Materials Project"}, "values": {"filled_shells": {"La 5d": {"electrons_per_atom": 1.1, "centre_eV": -2.27, "lower_mark_eV": -4.4, "upper_mark_eV": -0.9}, "La 4f": {"electrons_per_atom": 0.2, "centre_eV": -1.41, "lower_mark_eV": -3.7, "upper_mark_eV": -0.3}, "Ga 4s": {"electrons_per_atom": 0.4, "centre_eV": -5.96, "lower_mark_eV": -8.5, "upper_mark_eV": -2.8}, "Ga 4p": {"electrons_per_atom": 0.7, "centre_eV": -3.69, "lower_mark_eV": -5.7, "upper_mark_eV": -1.5}, "O 2p": {"electrons_per_atom": 4.9, "centre_eV": -1.86, "lower_mark_eV": -4.7, "upper_mark_eV": -0.3}}, "shares_within_0.3_eV_of_the_valence_band_top_percent": {"O 2p": 94, "La 5d": 1, "La 4f": 1, "the rest": 3}, "shares_within_0.3_eV_of_the_conduction_band_bottom_percent": {"La 5d": 80, "La 4f": 13, "O 2p": 1, "the rest": 6}, "shares_of_the_highest_filled_state_percent": {"O 2p": 94, "La 4f": 5, "the rest": 1}, "shares_of_the_lowest_empty_state_percent": {"La 5d": 93, "the rest": 7}}, "ground_state": {"method": "r²SCAN", "program": "our DFT code", "energy_above_hull_meV_per_atom": 40, "magnetic_order": "none"}, "notes_on_the_results": {"notes": ["The remaining notes are on the crystal's structure and ground state.", "The crystal lies 40 meV per atom above another structure of this formula, a measured one (COD 1526869) in space group Pnma."]}, "run_times": {"this_property": ["Our DFT code, r²SCAN single point with density of states (5 atoms, 7×7×7 k-mesh, 14×14×14 k-mesh for the density of states): 8 s on 4 vCPUs (Intel Xeon)."]}}